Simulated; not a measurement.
{"formula": "Hf3TiO8", "space_group": "I-42m", "property": "a calculation that gave no result", "of": {"calculation": "band gap's change with temperature"}, "method": {"name": "the non-adiabatic theory of Allen, Heine and Cardona, with r²SCAN's electrons and harmonic phonons from displaced atoms in a supercell", "program": "VASP 6.6.1, and our DFT code for the ground state and the response to a field"}, "notes": ["The remaining notes are on the crystal's structure and ground state.", "In a wide-gap oxide of Ti, V, Nb, Ta, Mo or W, the gap in r²SCAN is typically 0 to 15% below the measured edge of absorption, by our tests."], "structure": {"cell": {"a": 5.012, "c": 10.408}, "sites": [["Hf", "2a", 0, 0, 0], ["Hf", "4d", 0, 0.5, 0.25], ["Ti", "2b", 0, 0, 0.5], ["O", "8i", 0.208, 0.208, 0.1572], ["O", "8i", 0.2238, 0.2238, 0.4084]], "relaxed_in": "r²SCAN", "starting_structure": "an ordered model of a disordered alloy, made by putting other elements into a structure from the Materials Project or the Crystallography Open Database and relaxing it with the learned potential PET-OMat"}, "ground_state": {"method": "r²SCAN", "program": "our DFT code", "energy_above_hull_meV_per_atom": 35, "magnetic_order": "none"}, "notes_on_the_results": {"notes": ["In r²SCAN it has an imaginary phonon, of 3i meV, away from Γ, so there are no harmonic vibrations to average over. So soft a mode depends on the functional and the meshes, and needn't mean that the crystal distorts. That phonon's wave vector is (0.5, 0, 0.5), in the reciprocal axes of the cell that is given."]}, "run_times": {"this_calculation": ["Our DFT code, r²SCAN single point (12 atoms, 75 k-points): 7 s on 4 vCPUs (AMD EPYC).", "Our DFT code, r²SCAN DFPT permittivity and Born charges with their ground state (12 atoms, 75 k-points, 75-point k-mesh for the density and further k-points of its own for the field's response): 13 s on 4 vCPUs (AMD EPYC).", "The learned potential PET-OMAD, relaxation, and quasi-harmonic phonons in supercells (12-atom unit cell): 94 s on 4 vCPUs (AMD EPYC)."]}}